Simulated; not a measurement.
{"formula": "Sr2HoMoO6", "space_group": "P2_1/c", "property": "band gap", "method": {"name": "HSE06, without phonons or spin–orbit coupling", "program": "our DFT code", "known_error": "In our one test on a magnet of a 4d or 5d metal HSE06's gap was about 2 eV wider than the measured one, and in 44 magnetic insulators of 3d metals it missed by 0.7 eV on average."}, "notes": ["The least direct gap is taken within one spin.", "HSE06's band edges were sought on its k-mesh, at points where the ground state's bands lie at or near their edges, and where its own levels pointed to a narrower gap. So a place that symmetry doesn't fix is usually taken from those bands, and is only rough.", "Real 4f levels can lie within the gap, and absorb light below it.", "An atomic sphere holds only a third to three quarters of a 4d or 5d ion's spin.", "Coordinates of k are in the reciprocal axes of the conventional cell.", "The remaining notes are on the crystal's structure and ground state.", "Ho is calculated as trivalent, with its 4f electrons held in the core, so their moment and levels are left out. Its PAW file is pslibrary's, regenerated with an added f projector that was set by agreement with VASP.", "The gap in r²SCAN+U may be too narrow, but a U on Mo or W can also open a gap in a crystal that is really a metal.", "r²SCAN+U can choose the wrong magnetic order, or give one to a crystal that really has none.", "A U can give moments to a compound with one d electron that really has none, as it does the metal SrVO₃, and VO₂, whose ions really pair."], "caution": "Some of these results are doubtful; see the notes after them.", "structure": {"cell": {"a": 5.764, "b": 5.803, "c": 10.098, "beta": 125.07}, "sites": [["Sr", "4e", 0.2524, 0.0351, 0.7476], ["Ho", "2a", 0, 0, 0], ["Mo", "2d", 0.5, 0, 0.5], ["O", "4e", 0.1906, 0.0194, 0.262], ["O", "4e", 0.2578, 0.6962, 0.0379], ["O", "4e", 0.3502, 0.2297, 0.0373]], "relaxed_in": "r²SCAN+U (U = 2.7 eV on Mo)", "starting_structure": "a calculated one from the Open Quantum Materials Database"}, "values": {"band_gap_eV": 1.35, "gap_type": "indirect", "valence_top_at": "zone-boundary point k = (0.5, 0, −1)", "conduction_bottom_at": "Γ", "least_direct_gap_eV": 1.47, "least_direct_gap_at": "near k = (0.02, 0, −0.43)", "sizes_of_the_largest_moments_within_atomic_spheres_μB": {"Mo": 0.52}}, "ground_state": {"method": "r²SCAN+U", "program": "our DFT code", "energy_above_hull_meV_per_atom": 0, "band_gap_eV": 1.01, "magnetic_order_without_4f_moments": "ferromagnetic"}, "notes_on_the_results": {"notes": ["Both edges belong to the majority spin.", "HSE06 can hold up moments and open a false gap in a compound of a 4d or 5d metal that is really a metal, as many ruthenates and molybdates are."]}, "run_times": {"this_property": ["Our DFT code, HSE06 single point with band energies, 2 runs (20 atoms, 24 k-points, bands at 6 k-points, spin-polarised): 4.9 to 5.2 min each on 16 vCPUs (AMD EPYC).", "Our DFT code, PBEsol+U single point, 2 runs (20 atoms, 8 k-points, spin-polarised): 8 to 13 s each on 4 vCPUs (AMD EPYC).", "Our DFT code, PBEsol+U search for the lowest filling of the orbitals (20 atoms, 8 k-points, spin-polarised, light settings): 1.8 min on 4 vCPUs (AMD EPYC).", "Together these used 2.8 vCPU-hours."]}}